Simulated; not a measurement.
{"material": "amorphous B₆₁Si₃₉ oxide", "family": "silicate glasses and oxynitrides", "design": {"base": "Si", "second": "B", "second_percent": 61, "third": null, "third_percent": 0, "fourth": null, "fourth_percent": 0, "nitrogen": 0}, "nominal_atomic_percent": {"B": 22.63, "O": 62.89, "Si": 14.47}, "method": "One cell of this glass, which learned potentials quenched from the melt and DFT then relaxed. One cell's values scatter about the glass's. Springs kept the hot anions from pairing. So fast a quench leaves more disorder than a real glass has, and the composition may really crystallise or unmix. VASP then calculated the cells in r²SCAN+rVV10 at one k-point, without spin. A cell counts as relaxed if no force is over 0.15 eV/Å. A learned potential proposes how the ions follow a strain or a field, and directions in which it slides are pinned. That can leave one cell's modulus a fifth too high. The moduli are Voigt's averages, an upper bound. Neighbours are counted within 1.32 times the cation's usual distance to its three nearest anions, and their means are over the cations. The mean bond length averages each kind of bond's median. The formation energy is from the elements' crystals and molecules, whose runs had their own cutoff and k-meshes, with no correction. The electrons' responses are plain r²SCAN's. The spectrum is of independent electrons on a finer mesh, with the empty bands raised by HSE06's shift. Tauc's line is fitted where α is 30,000 to 200,000 per cm, and no gap is given where it ends well below the cells' lowest transitions. The index is at 633 nm, from ε∞ in a finite field, with that spectrum's dispersion.", "check_against_measurements": {"summary": "Against measurements on dense films and bulk glasses of oxides and oxynitrides, this method's mean error, and its root-mean-square error in a change, were: density 1% low and 5% (45 cases); Young's modulus 18% low and 21% (29 cases); index 1% high and 3% (34 cases); dielectric constant κ 3% low and 37% (76 cases); Tauc gap 13% low and 23% (31 cases, and 1 with no value). Over amorphous materials of all sorts, they were 1% high and 2% for 50 bond lengths, and 1% high and 13% for 53 coordination numbers. No formation energy or thermal conductivity was compared.", "properties": {"density": {"bar": "met", "least_change_taken_as_resolved": "12%"}, "Young's modulus": {"bar": "missed, with an error in a change of 21% (23% among films), against a bar of 11% and 64% for predicting no change", "least_change_taken_as_resolved": "26%"}, "refractive index": {"bar": "missed, with an error in a change of 4.1% among films, against a bar of 3.5% and 19% for predicting no change", "least_change_taken_as_resolved": "7%"}, "dielectric constant κ": {"bar": "missed, with an error in a change of 37% (45% among films), against a bar of 15% and 90% for predicting no change", "least_change_taken_as_resolved": "57%"}, "Tauc gap": {"bar": "missed, with an error in a change of 23%, against a bar of 9% and 39% for predicting no change", "least_change_taken_as_resolved": "26%"}, "mean bond length": {"bar": "missed, with an error in a change of 2.7% among films, against a bar of 2% and 22% for predicting no change", "least_change_taken_as_resolved": "4%"}, "mean coordination number": {"bar": "missed, with an error in a change of 13% (15% among films), against a bar of 10% and 69% for predicting no change", "least_change_taken_as_resolved": "17%"}}}, "atoms_in_the_cell": {"B": 22, "O": 61, "Si": 14}, "density_g_per_cm3": 1.973, "youngs_modulus_gpa": 34.636, "mean_coordination": 3.389, "mean_bond_length_angstrom": 1.481, "formation_energy_ev_per_atom": -2.722, "bulk_modulus_gpa": 22.887, "shear_modulus_gpa": 13.879, "failures": [], "structure_from_the_learned_potential": {"cubic_cell_side_angstrom": 11.024, "positions_angstrom": {"B": [[4.177, 4.248, 3.217], [0.892, 5.339, 10.188], [10.489, 8.753, 7.452], [5.53, 3.145, 6.15], [4.723, 5.603, 6.622], [9.492, 1.727, 6.325], [6.655, 9.794, 6.496], [2.176, 0.722, 5.194], [6.636, 7.578, 8.792], [6.788, 2.809, 9.356], [10.912, 0.614, 4.407], [8.15, 9.155, 4.664], [5.21, 10.3, 0.86], [9.123, 2.333, 8.707], [7.463, 2.342, 4.801], [3.237, 0.723, 0.533], [0.125, 2.938, 9.874], [1.855, 9.714, 10.663], [1.173, 10.032, 8.295], [10.835, 5.014, 5.273], [2.813, 2.715, 1.922], [1.861, 1.418, 8.727]], "O": [[3.092, 10.907, 5.715], [1.191, 0.226, 4.375], [10.016, 5.776, 4.494], [7.405, 6.075, 4.463], [5.062, 6.403, 5.581], [3.009, 2.154, 8.582], [5.114, 2.002, 6.747], [7.531, 8.941, 5.852], [2.282, 2.09, 5.365], [5.41, 9.915, 6.005], [7.914, 10.313, 3.983], [0.735, 9.205, 7.282], [3.809, 6.881, 1.211], [7.089, 10.446, 7.625], [7.788, 8.277, 8.996], [9.585, 9.735, 7.733], [3.294, 4.27, 4.283], [8.528, 8.7, 0.805], [1.085, 9.492, 9.557], [0.648, 4.131, 4.667], [1.686, 0.236, 8.032], [6.369, 10.192, 0.17], [0.818, 1.854, 9.469], [6.304, 3.046, 5.014], [1.629, 6.047, 0.07], [3.94, 3.475, 2.11], [8.509, 6.141, 10.797], [10.417, 1.055, 5.6], [1.792, 2.717, 2.829], [4.726, 9.25, 1.558], [5.129, 4.312, 6.73], [4.396, 0.039, 8.153], [6.6, 6.238, 8.952], [5.513, 2.31, 9.336], [9.776, 2.908, 9.763], [8.952, 5.244, 8.384], [10.148, 0.526, 3.289], [9.844, 1.934, 7.623], [7.758, 1.825, 3.566], [8.315, 2.245, 5.869], [7.773, 2.134, 8.702], [1.997, 8.695, 0.545], [10.108, 7.451, 7.355], [0.732, 4.017, 10.44], [10.859, 5.062, 6.631], [2.675, 1.907, 0.845], [8.738, 6.512, 2.267], [5.305, 4.989, 3.263], [9.011, 8.209, 4.195], [6.426, 7.183, 0.942], [2.489, 10.903, 10.783], [5.514, 8.219, 8.409], [7.092, 3.989, 9.978], [8.327, 0.242, 1.504], [4.527, 0.456, 0.862], [3.32, 7.536, 9.685], [5.455, 7.541, 3.318], [3.957, 6.149, 7.613], [0.403, 5.953, 9.065], [3.361, 8.811, 7.313], [8.548, 10.588, 9.949]], "Si": [[5.112, 7.688, 1.746], [2.667, 7.275, 0.116], [8.808, 6.631, 3.875], [1.973, 3.305, 4.333], [4.524, 1.653, 8.229], [3.996, 7.642, 8.236], [5.823, 6.221, 4.179], [10.328, 5.943, 7.88], [4.033, 10.21, 6.813], [7.967, 10.167, 0.381], [8.544, 0.48, 3.082], [7.831, 5.361, 9.554], [8.226, 9.79, 8.577], [8.055, 7.149, 0.952]]}}, "structure_relaxed_by_dft": {"cubic_cell_side_angstrom": 11.059, "positions_angstrom": {"B": [[4.175, 4.209, 3.209], [0.933, 5.28, 10.145], [10.571, 8.724, 7.461], [5.557, 3.251, 6.151], [4.764, 5.734, 6.562], [9.437, 1.67, 6.447], [6.756, 9.883, 6.563], [2.166, 0.757, 5.327], [6.693, 7.662, 8.843], [6.758, 2.869, 9.457], [10.925, 0.561, 4.552], [8.188, 9.151, 4.708], [5.273, 10.368, 0.73], [9.082, 2.251, 8.864], [7.484, 2.318, 4.859], [3.232, 0.67, 0.487], [0.105, 2.87, 9.928], [1.805, 9.7, 10.664], [1.179, 10.038, 8.279], [10.82, 5.004, 5.228], [2.802, 2.626, 1.975], [1.831, 1.383, 8.763]], "O": [[3.204, 0.015, 5.767], [1.173, 0.176, 4.585], [9.922, 5.697, 4.472], [7.321, 6.125, 4.466], [4.923, 6.51, 5.455], [2.955, 2.163, 8.646], [5.023, 2.186, 6.801], [7.596, 8.991, 5.92], [2.153, 2.136, 5.493], [5.513, 10.051, 6.072], [7.961, 10.297, 3.999], [0.78, 9.189, 7.263], [3.825, 6.909, 1.116], [7.22, 10.525, 7.688], [7.838, 8.362, 9.085], [9.681, 9.707, 7.782], [3.344, 4.191, 4.319], [8.586, 8.739, 0.832], [1.036, 9.514, 9.546], [0.686, 4.233, 4.599], [1.705, 0.211, 8.033], [6.497, 10.3, 0.156], [0.767, 1.763, 9.511], [6.316, 3.017, 5.019], [1.667, 6.008, 11.039], [3.919, 3.421, 2.112], [8.571, 6.197, 10.805], [10.361, 1.003, 5.713], [1.815, 2.626, 2.921], [4.748, 9.291, 1.366], [5.307, 4.491, 6.658], [4.471, 0.142, 8.199], [6.68, 6.314, 8.934], [5.453, 2.457, 9.388], [9.783, 2.842, 9.882], [9.006, 5.232, 8.417], [10.218, 0.464, 3.396], [9.76, 1.828, 7.759], [7.841, 1.79, 3.643], [8.278, 2.224, 5.977], [7.727, 2.081, 8.911], [1.913, 8.658, 0.496], [10.183, 7.423, 7.357], [0.746, 3.964, 10.422], [10.827, 5.012, 6.589], [2.623, 1.793, 0.92], [8.653, 6.526, 2.27], [5.262, 5.018, 3.208], [9.013, 8.173, 4.237], [6.45, 7.246, 0.815], [2.482, 10.863, 10.803], [5.557, 8.313, 8.501], [7.112, 4.069, 10.009], [8.443, 0.241, 1.554], [4.566, 0.473, 0.679], [3.297, 7.609, 9.661], [5.469, 7.589, 3.185], [4.053, 6.265, 7.602], [0.455, 5.875, 9.005], [3.442, 8.937, 7.338], [8.714, 10.631, 10.016]], "Si": [[5.125, 7.737, 1.613], [2.652, 7.278, 0.048], [8.751, 6.615, 3.88], [1.968, 3.306, 4.388], [4.496, 1.763, 8.282], [4.046, 7.746, 8.253], [5.756, 6.281, 4.095], [10.375, 5.902, 7.861], [4.121, 10.341, 6.858], [8.084, 10.229, 0.403], [8.617, 0.447, 3.142], [7.877, 5.415, 9.568], [8.343, 9.844, 8.645], [8.078, 7.194, 0.922]]}}, "run_times": ["melt and quench on the learned potential PET-MAD-S 1.6 (with VASP's single points, to correct its pressure), 6 runs (97 atoms): 5,304 to 7,384 s each on 4 vCPUs (AMD EPYC, Intel Xeon).", "r²SCAN+rVV10 relaxation in VASP, 6 runs (97 atoms): 301 to 951 s each on 16 vCPUs (AMD EPYC, Intel Xeon).", "r²SCAN response to a field in VASP, 4 runs (97 atoms): 730 to 1,485 s each on 16 vCPUs (AMD EPYC, Intel Xeon).", "r²SCAN+rVV10 force constants in VASP, 4 runs (97 atoms): 496 to 695 s each on 16 vCPUs (AMD EPYC).", "r²SCAN+rVV10 elastic constants in VASP, 5 runs (97 atoms): 754 to 1,150 s each on 16 vCPUs (AMD EPYC, Intel Xeon).", "HSE06 levels in VASP, 4 runs (97 atoms): 75 to 138 s each on 16 vCPUs (AMD EPYC, Intel Xeon).", "r²SCAN optical spectrum in VASP, 4 runs (97 atoms): 345 to 679 s each on 16 vCPUs (AMD EPYC, Intel Xeon).", "r²SCAN response to a field in VASP (again, by damped steps, as the Born charges had missed their sum rule), 3 runs (97 atoms): 913 to 1,903 s each on 16 vCPUs (AMD EPYC, Intel Xeon).", "r²SCAN+rVV10 elastic constants in VASP, with no result: 656 s on 16 vCPUs (AMD EPYC)."]}